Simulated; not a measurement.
{"formula": "Nb3Ru2Au", "space_group": "P4/mmm", "property": "Mössbauer parameters", "of": {"nucleus": "197Au"}, "method": {"name": "r²SCAN", "program": "dft", "known_error": "Those of linear gold(I) were 11 to 38% too small, and those of square-planar gold(III) up to 1.9 mm/s off, most of all where the measured one is near zero."}, "notes": ["Spin–orbit coupling is left out, which can move the gradients at and beside Au. In our tests it moved some heavy elements' by next to nothing, and Bi's in Bi₂Se₃ by over half.", "The line was fitted to shifts from −1.47 to +2.45 mm/s, so one outside that range may be further off."], "values": {"sites": {"Au": {"isomer_shift_mm_per_s": null, "quadrupole_splitting_mm_per_s": -1.14, "Vzz_1e21_V_per_m2": -10.7, "asymmetry": 0, "Vzz_axis": "along c"}}}, "structure": {"cell": {"a": 3.009, "c": 10.927}, "sites": [["Nb", "1a", 0, 0, 0], ["Nb", "2g", 0, 0, 0.3135], ["Ru", "2h", 0.5, 0.5, 0.1443], ["Au", "1d", 0.5, 0.5, 0.5]], "relaxed_in": "r²SCAN", "starting_structure": "a calculated one from the Alexandria database"}, "ground_state": {"method": "r²SCAN", "program": "dft", "energy_above_hull_meV_per_atom": 63, "magnetic_order": "none"}, "notes_on_the_results": {"notes": ["The parameters are for atoms at rest. Velocities are for the γ ray of 77.3 keV. The splitting has the sign of eQVzz, for the ground level's tabulated quadrupole moment Q of +547 mb (Stone, IAEA, INDC(NDS)-0833, 2021).", "At Au the isomer shift comes out as +4.05 mm/s.", "By Löwdin's projections in the DFT code, Au's d orbitals hold 9.55 electrons, and dxy + dx²−y² − (dxz + dyz)/2 − dz² is +0.06, with z along the axis of Vzz. These counts move charge from anions to cations, so they compare only between sites with like neighbours, and to about 0.03 electron. A positive imbalance makes Vzz more positive, but uneven p orbitals, which aren't counted, often outweigh it.", "The isomer shift is against a source in Pt, from the density at the nucleus by a straight line that is fitted to the measured shifts of 12 sites. It misses those by nearly a fifth of their range, so the shift isn't given as a value."]}, "run_times": {"this_property": ["r²SCAN single point with electric field gradients (6 atoms, 3,920 k-points): 97 s on 4 vCPUs (Intel Xeon).", "r²SCAN single point with electric field gradients on a coarser k-mesh as a check (6 atoms, 1,800 k-points): 38 s on 4 vCPUs (Intel Xeon).", "r²SCAN single point (6 atoms, 864 k-points): 11 s on 4 vCPUs (AMD EPYC).", "Together these used 9.7 vCPU-minutes."]}}